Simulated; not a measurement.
{"formula": "Sc4MgC2Te", "space_group": "P-6m2", "property": "Bader charges", "method": {"name": "r²SCAN, with Bader's analysis of the density", "program": "our DFT code", "known_error": "In our tests on over 100 crystals, our DFT code's and VASP's mean charges of an element differed by 0.01 e in the median, and by about 0.3 e at most, in perchlorates, where our DFT code's match a calculation with all the electrons."}, "notes": ["Sites are numbered by element in the order of the structure's list, and are given only where an element's atoms differ by 0.05 e or more.", "A Bader charge is not an oxidation state: in a salt it's usually smaller, and in an alloy it also counts how the atoms share the space.", "Our own script averages the atoms' charges, and gives any maximum of the density on a bond between two like atoms of a non-metal or metalloid to those atoms.", "Electrons between the atoms, as in an electride, count as an atom's unless the density has a maximum there.", "The values leave out spin–orbit coupling."], "caution": "The crystal's structure or ground state is in some doubt; see the notes after the results.", "values": {"mean_charges_e": {"Sc": 1.59, "Mg": -0.69, "C": -2.29, "Te": -1.09}, "charges_of_unlike_sites_e": {"Sc1": 1.67, "Sc2": 1.51}, "mean_basin_volumes_Å3": {"Sc": 11.9, "Mg": 35.0, "C": 19.4, "Te": 30.4}}, "structure": {"cell": {"a": 3.446, "c": 14.78}, "sites": [["Sc", "2g", 0, 0, 0.3515], ["Sc", "2h", "1/3", "2/3", 0.1896], ["Mg", "1a", 0, 0, 0], ["C", "2i", "2/3", "1/3", 0.2715], ["Te", "1d", "1/3", "2/3", 0.5]], "relaxed_in": "r²SCAN", "starting_structure": "a calculated one from the Open Quantum Materials Database"}, "ground_state": {"method": "r²SCAN", "program": "our DFT code", "energy_above_hull_meV_per_atom": 47, "magnetic_order": "antiferromagnetic"}, "notes_on_the_results": {"notes": ["The remaining notes are on the crystal's structure and ground state.", "Only some starts reach its moments, and DFT often gives such a metal moments that the real one lacks, so this one's may not be real."]}, "run_times": {"this_property": ["Our DFT code, r²SCAN single point with Bader charges (8 atoms, 784 k-points, spin-polarised): 35 s on 16 vCPUs (AMD EPYC)."]}}